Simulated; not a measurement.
{"formula": "MgSb2O6", "space_group": "P4_2/mnm", "property": "spin–orbit splittings at the band edges", "method": {"name": "r²SCAN with spin–orbit coupling", "program": "dft", "known_error": "In our tests on 11 semiconductors with no atom heavier than tellurium, r²SCAN's split-off energies were typically 5% under the measured ones (in Carrier and Wei, arXiv:cond-mat/0403409), while its gaps are usually too narrow, and its spin splittings have had only one test against measurement (Sakano et al., arXiv:1205.3005)."}, "notes": ["The bands, and so the gap, were made self-consistent with spin–orbit coupling, with no atom moved.", "The crystal has an inversion, which with time reversal keeps every level twofold, so no band's spins are split.", "The remaining notes are on the crystal's structure and ground state.", "The gap in r²SCAN is typically 20 to 30% too narrow, by our tests."], "values": {"r²SCAN_gap_without_the_coupling_eV": 2.12, "r²SCAN_gap_with_the_coupling_eV": 2.12, "valence_top_at": "Γ", "conduction_bottom_at": "Γ", "valence_spin_splitting_meV": 0, "valence_spin_splitting_coefficient_α_eV_Å": 0, "conduction_spin_splitting_meV": 0, "conduction_spin_splitting_coefficient_α_eV_Å": 0}, "measured": ["Measured: optical gap 4.05 eV (the middle of three measurements from 3.86 to 4.3 eV, at an unstated temperature).", "Measured: optical gap 4.3 eV (powder, optical)."], "structure": {"cell": {"a": 4.668, "c": 9.264}, "sites": [["Mg", "2a", 0, 0, 0], ["Sb", "4e", 0, 0, 0.3323], ["O", "4f", 0.3101, 0.3101, 0], ["O", "8j", 0.3016, 0.3016, 0.328]], "relaxed_in": "r²SCAN", "starting_structure": "a measured one from the Crystallography Open Database"}, "ground_state": {"method": "r²SCAN", "program": "dft", "energy_above_hull_meV_per_atom": 0, "magnetic_order": "none"}, "notes_on_the_results": {"notes": ["Without the coupling, neither edge is a threefold level that lies clear of the other bands, so no split-off energy is given."]}, "run_times": {"this_property": ["r²SCAN+SOC single point with band energies (18 atoms, 75 k-points, with a search for the band edges): 59 s on 16 vCPUs (AMD EPYC)."]}}